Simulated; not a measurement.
{"formula": "CaY4Sb5", "space_group": "Immm", "property": "plasma frequency and Fermi velocity", "method": {"name": "r²SCAN+rVV10", "program": "The DFT code and BoltzTraP2 26.3.1", "known_error": "In our tests on 28 metals, its plasma frequencies missed the measured ones by 13% in the median and were mostly too high, most of all in the magnets Fe and FeSn, at 1.7 and 2.6 times the measured."}, "notes": ["BoltzTraP2 interpolated the bands from 850 irreducible k-points. The sums over the Fermi surface are at 300 K, without spin–orbit coupling. The plasma frequency is Drude's, unscreened. All electrons are taken to have one mean free path λ, which isn't calculated. Correlations that make electrons heavier are left out."], "structure": {"cell": {"a": 4.388, "b": 6.206, "c": 22.042}, "sites": [["Ca", "2a", 0, 0, 0], ["Y", "4i", 0, 0, 0.2005], ["Y", "4i", 0, 0, 0.4014], ["Sb", "2d", 0.5, 0, 0.5], ["Sb", "4j", 0.5, 0, 0.1039], ["Sb", "4j", 0.5, 0, 0.3006]], "relaxed_in": "r²SCAN+rVV10", "starting_structure": "a calculated one from the Alexandria database"}, "values": {"plasma_frequency_eV": 2.58, "rms_fermi_velocity_1e5_m_per_s": 5.48, "resistivity_times_mean_free_path_1e-16_ohm_m2": 42.6, "lowest_plasma_frequency_eV": 2.06, "highest_plasma_frequency_eV": 2.83, "resistivity_times_mean_free_path_along_best_axis_1e-16_ohm_m2": 36.4, "resistivity_times_mean_free_path_along_worst_axis_1e-16_ohm_m2": 63.2}, "ground_state": {"method": "r²SCAN+rVV10", "program": "dft", "energy_above_hull_meV_per_atom": 34, "magnetic_order": "none"}, "notes_on_the_results": {"notes": ["The plasma frequency is 2.83 eV along a, 2.77 along b and 2.06 along c, with a root mean square of 2.58. On their own k-mesh, these sums have 0.25 states per eV and atom at the Fermi level.", "The resistivity times λ is 36.4 × 10⁻¹⁶ Ω m² along a, 36.9 along b and 63.2 along c, with a harmonic mean of 42.6."]}, "run_times": {"this_property": ["r²SCAN+rVV10 single point with band energies, 7 runs (10 atoms, 200 k-points): from 10 s (bands at 59 k-points) to 35 s (bands at 850 k-points) on 16 vCPUs (AMD EPYC), summing to 2.3 min.", "BoltzTraP2, band interpolation and Boltzmann transport, 4 runs (10 atoms, 6 bands): from 3 s (59 irreducible k-points) to 7 s (850 irreducible k-points) on 4 vCPUs (AMD EPYC), summing to 16 s.", "Together these used 37 vCPU-minutes."]}}